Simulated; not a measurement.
{"material": "amorphous SiO₂/largely crystalline HfO₂ with an oxide layer of 50% Ag and 50% Ge", "family": "dipole layers between amorphous silica and largely crystalline hafnia", "design": {"dopant": "Ag", "codopant": "Ge", "share": 50}, "added_cations_1e14_per_cm2": {"Ag": 3.63, "Ge": 3.63}, "method": "Learned potentials made this structure. NEP89 quenched the two films, and PET-MAD relaxed them, and then, with every mass set to 25 u, melted the middle of the stack at 5000 K, held it at 3200 K for 4.5 ps, cooled it to 1400 K in 9 ps and then to 100 K, and relaxed it. r²SCAN at 500 eV (PAW, Γ point, dipole correction) then relaxed it for up to 12 steps, towards 0.12 eV/Å. Atoms tagged 0 stayed where the potentials put them, and those tagged 2 moved as one body. The undoped stacks' and crystalline oxides' values were calculated beforehand in the DFT code, with the same PAW files. A threshold shift is the vacuum step of a blank, which is the same stack with a layer of HfO₂, less this stack's.", "check_against_measurements": "This method missed its check: for six elements, differences between mean shifts were 0.32 V off, where 0.25 was allowed and predicting no change gives 0.44. That supports a large change's direction, and not its size. The other quantities are unchecked. No measured shift was compared for Ag. No measured shift was compared for Ge.", "limits": "There is no silicon channel, gate metal or fixed charge, and the layer was put at the interface by hand. The potentials have no explicit long-range electrostatics. PET-MAD's energies favour large dipoles more than r²SCAN's do, so it probably exaggerates differences between layers. The slab's free faces can set its gap. The melt's height is fixed by an assumed volume for each oxide, which the added thickness mostly repeats.", "note": "This is one small glass. Its step scatters from glass to glass by 0.6 to 1.2 V, depending on the layer, so only the mean of many is a prediction. A state's shares are as the DFT code divides it among the atoms, and another division would give other shares.", "zero_of_the_shifts": "The blank only adds HfO₂ to HfO₂, which should shift nothing, yet its vacuum step lies 0.26 ± 0.05 V from that of the stack with no layer, for an unknown cause. So the zero of these shifts is unsure by about that much, and those from the blank were mostly more negative than the measured ones.", "threshold_shift_of_all_cells_V": {"mean": -0.768, "standard_error": 0.079, "cells": 123, "mean_from_the_stack_with_no_layer": -0.512}, "r2SCAN": {"vacuum_step_hafnia_less_silica_eV": -0.874, "slab_gap_eV": 2.19, "highest_filled_state_shares": {"O": 0.44, "Si": 0.02, "Hf": 0.01, "Ag": 0.52, "Ge": 0.0}, "lowest_empty_state_shares": {"O": 0.37, "Si": 0.01, "Hf": 0.03, "Ag": 0.55, "Ge": 0.04}, "threshold_shift_V": -0.62, "largest_force_left_eV_per_angstrom": 0.201, "dopants": {"Ag": {"effective_coordination_number": 2.66, "oxygen_bond_angstrom": 2.28, "share_of_its_oxygens_on_Si": 0.4, "share_of_its_oxygens_on_Hf": 0.5}, "Ge": {"effective_coordination_number": 4.1, "oxygen_bond_angstrom": 1.787, "share_of_its_oxygens_on_Si": 0.0, "share_of_its_oxygens_on_Hf": 0.86}}, "Si_O_Si_bridges": 47, "oxygens_on_one_Si": 2, "O_O_bonds": 0}, "HSE06_on_that_structure": {"vacuum_step_hafnia_less_silica_eV": -0.956, "slab_gap_eV": 3.206}, "structure_from_the_learned_potentials": {"cell_angstrom": [10.5, 10.5, 29.0], "elements": "O Si Si O O Si Si O O Si O O Si O O O O O Si O O O O O O O O O Si O O Si O O O Si Si O O O Si O O O Si O O Si O O Si Si Si O Si O O O O Si O O Si Si Si O Si Si O O O O Hf Hf O Hf Hf O O O Hf Hf O O O O O O O O O O Hf O O O Hf Hf Hf O O O O O O Hf O Hf O O O O O O O O O Hf Hf Hf O O O Hf O O O Hf O O Hf Hf Hf O O Hf O O Hf O O Hf O Hf Ag Ag O O Ge Ag O Ag O O O O O Ge O O Ge Ge", "tags": "100010111110100100110000101010101110111100001000010111000110101000100110121112112212122212122221121221112221121211222221211111121211212222111122111111111111111111", "positions_angstrom": [[10.164, 0.072, 10.031], [2.773, 7.508, 6.166], [5.548, 6.995, 6.97], [3.584, 1.217, 7.911], [2.787, 0.984, 10.6], [3.217, 6.475, 8.677], [10.278, 5.122, 10.697], [2.762, 2.954, 12.308], [4.607, 9.874, 9.763], [5.37, 9.078, 11.021], [8.202, 2.556, 9.294], [2.497, 7.604, 7.766], [2.262, 1.411, 12.105], [8.548, 8.969, 6.008], [0.393, 4.509, 6.745], [10.417, 9.116, 12.265], [6.854, 7.806, 7.482], [10.115, 5.268, 9.108], [3.993, 0.859, 9.479], [4.277, 8.277, 11.986], [9.142, 8.653, 8.579], [6.147, 5.694, 6.209], [2.276, 0.732, 5.779], [8.913, 0.657, 7.546], [1.286, 4.617, 11.021], [10.33, 0.14, 5.401], [0.618, 1.258, 12.096], [8.212, 4.478, 7.452], [10.111, 0.08, 11.656], [4.796, 1.503, 5.629], [9.1, 4.128, 11.224], [2.027, 4.667, 6.699], [3.027, 6.795, 10.208], [8.604, 0.255, 12.286], [5.112, 2.006, 9.851], [0.05, 9.358, 8.999], [5.23, 3.606, 9.596], [2.692, 0.621, 13.438], [6.525, 8.081, 10.637], [1.819, 7.486, 12.364], [6.69, 4.342, 6.909], [7.545, 0.778, 5.285], [4.416, 7.71, 6.014], [2.776, 3.269, 6.289], [7.237, 0.627, 11.459], [5.593, 3.934, 8.052], [2.401, 5.958, 5.731], [9.656, 5.201, 7.56], [9.346, 6.672, 6.95], [7.244, 2.23, 11.735], [8.824, 0.057, 6.014], [2.816, 4.312, 11.458], [0.525, 7.849, 11.488], [0.852, 8.32, 9.96], [1.202, 10.078, 6.106], [2.55, 5.073, 8.187], [4.798, 6.534, 8.331], [10.05, 6.556, 11.423], [3.854, 4.185, 10.206], [6.364, 1.635, 6.042], [6.491, 4.246, 10.445], [6.475, 1.238, 7.624], [7.824, 3.318, 10.679], [3.366, 1.736, 6.396], [7.773, 1.135, 8.608], [0.888, 9.844, 7.697], [3.246, 7.076, 11.772], [8.456, 7.984, 7.274], [6.737, 3.186, 5.797], [3.492, 5.541, 12.354], [7.428, 0.231, 9.893], [1.851, 8.677, 5.513], [6.473, 0.306, 18.01], [4.622, 2.223, 23.289], [9.883, 4.697, 20.06], [8.281, 3.51, 19.399], [1.894, 0.636, 15.283], [2.871, 1.075, 23.713], [3.393, 1.342, 16.369], [1.065, 0.611, 17.618], [2.868, 10.141, 22.186], [6.374, 10.139, 22.184], [1.116, 5.14, 18.327], [4.621, 3.476, 21.707], [6.549, 3.834, 17.327], [6.374, 8.766, 23.654], [9.872, 8.765, 23.665], [8.132, 8.728, 21.702], [3.282, 10.018, 20.102], [2.869, 6.327, 23.714], [7.754, 1.678, 18.8], [4.622, 0.752, 21.898], [9.869, 4.885, 22.19], [8.121, 6.004, 21.894], [6.372, 1.074, 23.712], [2.596, 2.141, 19.396], [8.244, 8.565, 19.663], [4.621, 7.474, 23.286], [4.333, 3.232, 19.662], [1.113, 8.728, 21.702], [8.124, 3.478, 21.705], [9.66, 10.008, 20.006], [6.354, 9.861, 20.004], [4.769, 9.665, 17.903], [1.12, 0.755, 21.897], [2.868, 4.887, 22.192], [4.62, 6.001, 21.899], [0.953, 3.366, 19.604], [10.4, 7.237, 17.038], [6.373, 3.516, 23.66], [4.98, 1.766, 18.475], [8.123, 0.755, 21.894], [9.148, 1.007, 16.361], [8.136, 9.606, 17.888], [1.12, 3.476, 21.71], [2.867, 8.767, 23.654], [6.371, 6.326, 23.713], [8.123, 2.222, 23.288], [6.371, 4.888, 22.189], [5.111, 2.669, 16.414], [4.622, 8.726, 21.702], [2.273, 8.802, 18.187], [6.551, 7.353, 19.374], [2.934, 0.315, 18.309], [6.308, 4.326, 19.922], [9.951, 2.126, 20.009], [8.868, 3.758, 15.289], [8.123, 7.474, 23.285], [9.695, 7.273, 19.623], [9.867, 3.514, 23.664], [7.246, 4.88, 15.474], [9.688, 0.759, 18.432], [1.118, 7.475, 23.287], [1.476, 9.178, 15.533], [9.868, 6.322, 23.715], [9.871, 10.136, 22.188], [9.871, 1.071, 23.715], [1.119, 6.002, 21.899], [4.682, 8.574, 19.584], [6.252, 1.105, 16.166], [0.781, 2.242, 15.144], [6.045, 5.732, 18.27], [2.871, 3.516, 23.665], [1.12, 2.221, 23.292], [7.251, 7.164, 12.341], [7.874, 0.402, 14.615], [10.075, 2.986, 17.814], [6.447, 6.454, 16.534], [10.011, 6.077, 18.438], [5.786, 4.884, 12.819], [4.188, 6.668, 18.879], [8.279, 7.841, 15.988], [5.948, 10.332, 11.994], [5.65, 3.786, 14.851], [4.094, 4.349, 17.818], [7.656, 6.158, 14.072], [2.582, 6.562, 16.663], [1.536, 8.006, 16.83], [8.452, 5.263, 18.075], [2.848, 4.649, 20.02], [2.868, 5.671, 18.175], [9.847, 2.594, 16.066]]}, "structure_after_r2SCAN": {"cell_angstrom": [10.5, 10.5, 29.0], "elements": "O Si Si O O Si Si O O Si O O Si O O O O O Si O O O O O O O O O Si O O Si O O O Si Si O O O Si O O O Si O O Si O O Si Si Si O Si O O O O Si O O Si Si Si O Si Si O O O O Hf Hf O Hf Hf O O O Hf Hf O O O O O O O O O O Hf O O O Hf Hf Hf O O O O O O Hf O Hf O O O O O O O O O Hf Hf Hf O O O Hf O O O Hf O O Hf Hf Hf O O Hf O O Hf O O Hf O Hf Ag Ag O O Ge Ag O Ag O O O O O Ge O O Ge Ge", "tags": "100010111110100100110000101010101110111100001000010111000110101000100110121112112212122212122221121221112221121211222221211111121211212222111122111111111111111111", "positions_angstrom": [[10.224, 0.093, 10.013], [2.773, 7.508, 6.166], [5.548, 6.995, 6.97], [3.584, 1.217, 7.911], [2.75, 1.053, 10.492], [3.217, 6.475, 8.677], [10.328, 5.106, 10.689], [2.842, 2.946, 12.268], [4.614, 9.909, 9.78], [5.402, 9.11, 11.014], [8.232, 2.552, 9.263], [2.497, 7.604, 7.766], [2.343, 1.406, 12.043], [8.548, 8.969, 6.008], [0.393, 4.509, 6.745], [10.476, 9.123, 12.243], [6.854, 7.806, 7.482], [10.115, 5.268, 9.108], [4.013, 0.889, 9.465], [4.336, 8.27, 11.973], [9.142, 8.653, 8.579], [6.147, 5.694, 6.209], [2.276, 0.732, 5.779], [8.913, 0.657, 7.546], [1.341, 4.62, 11.001], [10.33, 0.14, 5.401], [0.69, 1.26, 12.119], [8.212, 4.478, 7.452], [10.186, 0.1, 11.631], [4.796, 1.503, 5.629], [9.189, 4.066, 11.192], [2.027, 4.667, 6.699], [3.038, 6.8, 10.208], [8.685, 0.257, 12.241], [5.138, 2.023, 9.857], [0.05, 9.358, 8.999], [5.278, 3.621, 9.604], [2.902, 0.482, 13.213], [6.532, 8.122, 10.541], [1.863, 7.487, 12.354], [6.69, 4.342, 6.909], [7.545, 0.778, 5.285], [4.416, 7.71, 6.014], [2.776, 3.269, 6.289], [7.293, 0.626, 11.466], [5.593, 3.934, 8.052], [2.401, 5.958, 5.731], [9.656, 5.201, 7.56], [9.346, 6.672, 6.95], [7.305, 2.227, 11.71], [8.824, 0.057, 6.014], [2.868, 4.314, 11.445], [0.577, 7.845, 11.468], [0.871, 8.319, 9.94], [1.202, 10.078, 6.106], [2.55, 5.073, 8.187], [4.798, 6.534, 8.331], [10.113, 6.546, 11.408], [3.91, 4.229, 10.195], [6.364, 1.635, 6.042], [6.56, 4.254, 10.413], [6.475, 1.238, 7.624], [7.874, 3.314, 10.655], [3.366, 1.736, 6.396], [7.773, 1.135, 8.608], [0.888, 9.844, 7.697], [3.294, 7.085, 11.767], [8.456, 7.984, 7.274], [6.737, 3.186, 5.797], [3.541, 5.549, 12.349], [7.458, 0.232, 9.893], [1.851, 8.677, 5.513], [7.537, 0.004, 17.634], [5.792, 1.856, 22.899], [11.114, 4.401, 19.659], [9.476, 3.153, 19.107], [2.476, 0.477, 15.188], [4.04, 0.708, 23.323], [4.317, 0.867, 15.976], [2.166, 0.37, 17.398], [4.038, 9.774, 21.796], [7.544, 9.772, 21.794], [2.334, 4.876, 17.976], [5.791, 3.109, 21.318], [7.413, 3.558, 16.755], [7.543, 8.399, 23.264], [11.042, 8.398, 23.276], [9.302, 8.361, 21.313], [4.424, 9.557, 19.701], [4.039, 5.96, 23.325], [8.862, 1.423, 18.319], [5.791, 0.384, 21.508], [11.039, 4.518, 21.8], [9.291, 5.637, 21.505], [7.542, 0.707, 23.322], [3.76, 1.729, 19.107], [9.385, 8.297, 19.254], [5.791, 7.107, 22.896], [5.451, 2.933, 19.253], [2.283, 8.361, 21.313], [9.294, 3.111, 21.316], [10.8, 9.714, 19.615], [7.5, 9.525, 19.613], [5.908, 9.256, 17.535], [2.29, 0.388, 21.507], [4.038, 4.52, 21.803], [5.79, 5.634, 21.51], [2.196, 3.035, 19.224], [11.437, 6.757, 16.641], [7.543, 3.149, 23.27], [6.021, 1.388, 18.057], [9.293, 0.388, 21.504], [10.747, 0.769, 15.738], [9.298, 9.414, 17.49], [2.29, 3.109, 21.32], [4.037, 8.4, 23.264], [7.541, 5.959, 23.323], [9.293, 1.854, 22.898], [7.541, 4.521, 21.8], [5.954, 2.249, 15.984], [5.792, 8.359, 21.313], [3.326, 8.453, 17.681], [7.714, 7.046, 18.954], [4.073, -0.066, 17.95], [7.434, 3.964, 19.479], [11.11, 1.82, 19.625], [9.789, 3.514, 14.882], [9.293, 7.107, 22.896], [10.815, 6.994, 19.209], [11.037, 3.146, 23.274], [8.013, 4.427, 14.865], [10.773, 0.47, 18.067], [2.288, 7.108, 22.897], [2.144, 8.92, 15.193], [11.038, 5.955, 23.325], [11.041, 9.769, 21.798], [11.041, 0.704, 23.325], [2.289, 5.635, 21.509], [5.852, 8.152, 19.187], [7.271, 0.768, 15.798], [2.075, 2.498, 15.088], [7.388, 5.396, 17.819], [4.041, 3.149, 23.275], [2.29, 1.854, 22.902], [7.371, 6.977, 12.016], [8.995, -0.113, 14.587], [11.046, 2.785, 17.474], [7.734, 6.086, 16.043], [11.142, 5.697, 18.136], [5.729, 5.0, 12.945], [5.358, 6.239, 18.272], [9.552, 7.267, 15.283], [6.005, 10.33, 11.99], [6.354, 3.338, 14.383], [4.88, 3.814, 17.294], [8.127, 5.684, 13.403], [3.609, 6.3, 16.008], [2.492, 7.693, 16.364], [9.492, 4.932, 17.887], [3.994, 4.213, 19.728], [4.009, 5.371, 17.442], [10.97, 2.576, 15.704]]}, "run_times": ["melt and quench of 2 cells with the learned potential PET-MAD, 64 runs (162 atoms): 2,078 to 6,622 s each on 4 vCPUs (AMD EPYC, Intel Xeon).", "r²SCAN relaxation, 127 runs (162 atoms): 109 to 910 s each on 16 vCPUs (AMD EPYC, Intel Xeon).", "HSE06 single point, 3 runs (162 atoms): 580 to 706 s each on 16 vCPUs (AMD EPYC)."]}